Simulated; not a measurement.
{"formula": "Sr2Al2SiO7", "space_group": "P2_1", "property": "Raman spectrum", "method": {"name": "harmonic modes at Γ, from force constants, Born charges and Raman tensors by perturbation theory in r²SCAN, with Placzek's formula for a powder's areas at 532 nm and 300 K, off resonance", "program": "The DFT code, with our own scripts for the modes, their symmetries and their areas", "known_error": "In our tests on 40 insulators, half of 110 measured Raman lines were met within 1.4%, and nine in ten within 7%; the line of largest area was the one that is measured strongest in 8 of 10 crystals (whose spectra we took from memory), and no efficiency was set against a measured one."}, "notes": ["Strongest means of largest area. Widths aren't calculated, and a narrow line may stand taller.", "Only a few kinds of bond are examined in naming a mode's motion, so it may also stretch others.", "Stability away from Γ wasn't calculated.", "The remaining notes are on the crystal's structure and ground state.", "The gap in r²SCAN is typically 20 to 30% too narrow, by our tests."], "structure": {"cell": {"a": 5.268, "b": 7.836, "c": 7.846, "beta": 89.62}, "sites": [["Sr", "2a", 0.0042, 0, 0.0976], ["Sr", "2a", 0.0164, 0.6779, 0.4224], ["Al", "2a", 0.4669, 0.4763, 0.6074], ["Al", "2a", 0.499, 0.3344, 0.2466], ["Si", "2a", 0.4571, 0.1924, 0.8915], ["O", "2a", 0.2077, 0.9774, 0.388], ["O", "2a", 0.2392, 0.6932, 0.1045], ["O", "2a", 0.3141, 0.6655, 0.6788], ["O", "2a", 0.3186, 0.42, 0.4139], ["O", "2a", 0.3196, 0.2529, 0.0718], ["O", "2a", 0.3274, 0.0066, 0.8467], ["O", "2a", 0.3386, 0.3222, 0.7499]], "relaxed_in": "r²SCAN", "starting_structure": "a calculated one from the Materials Project"}, "values": {"lines_allowed_by_symmetry": 69, "strongest_line_cm-1": 590, "strongest_line_percent_of_area": 21, "strongest_line_efficiency_1e-9_per_cm_per_sr": 14, "total_efficiency_1e-9_per_cm_per_sr": 67, "lines": [{"frequency_cm-1": 78, "symmetry": "A", "area_percent_of_strongest": 10, "kinetic_energy_and_motion": "Sr 96%"}, {"frequency_cm-1": 98, "symmetry": "B", "area_percent_of_strongest": "<1", "kinetic_energy_and_motion": "Sr 57%, O 34%"}, {"frequency_cm-1": 99, "symmetry": "A", "area_percent_of_strongest": "<1", "kinetic_energy_and_motion": "Sr 60%, O 31%"}, {"frequency_cm-1": 107, "symmetry": "B", "area_percent_of_strongest": "<1", "kinetic_energy_and_motion": "Sr 76%, O 21%"}, {"frequency_cm-1": 129, "symmetry": "A", "area_percent_of_strongest": 3, "kinetic_energy_and_motion": "Sr 73%, O 16%"}, {"frequency_cm-1": 130, "symmetry": "A", "area_percent_of_strongest": 6, "kinetic_energy_and_motion": "Sr 90%"}, {"frequency_cm-1": 131, "symmetry": "B", "area_percent_of_strongest": 2, "kinetic_energy_and_motion": "Sr 80%"}, {"frequency_cm-1": 148, "symmetry": "A", "area_percent_of_strongest": 2, "kinetic_energy_and_motion": "Sr 65%, O 25%"}, {"frequency_cm-1": 150, "symmetry": "B", "area_percent_of_strongest": "<1", "kinetic_energy_and_motion": "Sr 63%, O 26%"}, {"frequency_cm-1": 153, "symmetry": "A", "area_percent_of_strongest": "<1", "kinetic_energy_and_motion": "Sr 77%, O 16%"}, {"frequency_cm-1": 179, "symmetry": "A", "area_percent_of_strongest": 5, "kinetic_energy_and_motion": "O 42%, Sr 26%, Si 17%"}, {"frequency_cm-1": 179, "symmetry": "B", "area_percent_of_strongest": "<1", "kinetic_energy_and_motion": "O 43%, Sr 24%, Al 19%"}, {"frequency_cm-1": 185, "symmetry": "A", "area_percent_of_strongest": 7, "kinetic_energy_and_motion": "O 72%, Al 21%"}, {"frequency_cm-1": 188, "symmetry": "B", "area_percent_of_strongest": "<1", "kinetic_energy_and_motion": "Sr 70%, O 21%"}, {"frequency_cm-1": 199, "symmetry": "B", "area_percent_of_strongest": "<1", "kinetic_energy_and_motion": "O 67%, Sr 18%"}, {"frequency_cm-1": 207, "symmetry": "B", "area_percent_of_strongest": "<1", "kinetic_energy_and_motion": "Sr 75%, O 17%"}, {"frequency_cm-1": 210, "symmetry": "A", "area_percent_of_strongest": 2, "kinetic_energy_and_motion": "O 53%, Sr 25%"}, {"frequency_cm-1": 216, "symmetry": "B", "area_percent_of_strongest": 3, "kinetic_energy_and_motion": "O 60%, Al 17%, Sr 16%"}, {"frequency_cm-1": 217, "symmetry": "A", "area_percent_of_strongest": 5, "kinetic_energy_and_motion": "O 60%, Si 22%"}, {"frequency_cm-1": 230, "symmetry": "A", "area_percent_of_strongest": 1, "kinetic_energy_and_motion": "O 52%, Al 40%"}, {"frequency_cm-1": 233, "symmetry": "B", "area_percent_of_strongest": 5, "kinetic_energy_and_motion": "O 79%"}, {"frequency_cm-1": 235, "symmetry": "A", "area_percent_of_strongest": 8, "kinetic_energy_and_motion": "O 77%"}, {"frequency_cm-1": 259, "symmetry": "B", "area_percent_of_strongest": "<1", "kinetic_energy_and_motion": "O 91%"}, {"frequency_cm-1": 265, "symmetry": "A", "area_percent_of_strongest": 9, "kinetic_energy_and_motion": "O 80%"}, {"frequency_cm-1": 268, "symmetry": "B", "area_percent_of_strongest": 8, "kinetic_energy_and_motion": "O 81%, Al 17%"}, {"frequency_cm-1": 274, "symmetry": "A", "area_percent_of_strongest": 7, "kinetic_energy_and_motion": "O 74%, Al 21%"}, {"frequency_cm-1": 277, "symmetry": "B", "area_percent_of_strongest": 4, "kinetic_energy_and_motion": "O 70%"}, {"frequency_cm-1": 286, "symmetry": "A", "area_percent_of_strongest": 6, "kinetic_energy_and_motion": "O 95%"}, {"frequency_cm-1": 306, "symmetry": "A", "area_percent_of_strongest": 23, "kinetic_energy_and_motion": "O 86%"}, {"frequency_cm-1": 310, "symmetry": "B", "area_percent_of_strongest": 21, "kinetic_energy_and_motion": "O 69%, Al 25%"}, {"frequency_cm-1": 323, "symmetry": "A", "area_percent_of_strongest": 14, "kinetic_energy_and_motion": "O 86%"}, {"frequency_cm-1": 326, "symmetry": "B", "area_percent_of_strongest": 3, "kinetic_energy_and_motion": "O 59%, Al 33%"}, {"frequency_cm-1": 353, "symmetry": "A", "area_percent_of_strongest": 2, "kinetic_energy_and_motion": "O 64%, Al 32%"}, {"frequency_cm-1": 358, "symmetry": "B", "area_percent_of_strongest": "<1", "kinetic_energy_and_motion": "O 66%, Al 24%"}, {"frequency_cm-1": 366, "symmetry": "B", "area_percent_of_strongest": 2, "kinetic_energy_and_motion": "O 82%"}, {"frequency_cm-1": 389, "symmetry": "B", "area_percent_of_strongest": 1, "kinetic_energy_and_motion": "O 72%, Al 21%"}, {"frequency_cm-1": 391, "symmetry": "A", "area_percent_of_strongest": 2, "kinetic_energy_and_motion": "O 69%, Al 25%"}, {"frequency_cm-1": 419, "symmetry": "A", "area_percent_of_strongest": 3, "kinetic_energy_and_motion": "O 73%, Al 23%"}, {"frequency_cm-1": 421, "symmetry": "B", "area_percent_of_strongest": 1, "kinetic_energy_and_motion": "O 71%, Al 25%"}, {"frequency_cm-1": 447, "symmetry": "A", "area_percent_of_strongest": 6, "kinetic_energy_and_motion": "O 61%, Al 28%"}, {"frequency_cm-1": 448, "symmetry": "B", "area_percent_of_strongest": 4, "kinetic_energy_and_motion": "O 59%, Al 25%, Si 15%"}, {"frequency_cm-1": 466, "symmetry": "A", "area_percent_of_strongest": 10, "kinetic_energy_and_motion": "O 86%"}, {"frequency_cm-1": 494, "symmetry": "B", "area_percent_of_strongest": 1, "kinetic_energy_and_motion": "O 86%"}, {"frequency_cm-1": 512, "symmetry": "A", "area_percent_of_strongest": 4, "kinetic_energy_and_motion": "O 85%"}, {"frequency_cm-1": 515, "symmetry": "B", "area_percent_of_strongest": "<1", "kinetic_energy_and_motion": "O 89%"}, {"frequency_cm-1": 550, "symmetry": "B", "area_percent_of_strongest": "<1", "kinetic_energy_and_motion": "O 79%"}, {"frequency_cm-1": 590, "symmetry": "A", "area_percent_of_strongest": 100, "kinetic_energy_and_motion": "O 72%, Al 27%"}, {"frequency_cm-1": 606, "symmetry": "B", "area_percent_of_strongest": 2, "kinetic_energy_and_motion": "O 70%, Al 20%"}, {"frequency_cm-1": 610, "symmetry": "A", "area_percent_of_strongest": 9, "kinetic_energy_and_motion": "O 48%, Si 26%, Al 26%"}, {"frequency_cm-1": 630, "symmetry": "A", "area_percent_of_strongest": 2, "kinetic_energy_and_motion": "Al 47%, O 45%"}, {"frequency_cm-1": 636, "symmetry": "B", "area_percent_of_strongest": 9, "kinetic_energy_and_motion": "O 55%, Al 33%"}, {"frequency_cm-1": 641, "symmetry": "A", "area_percent_of_strongest": 50, "kinetic_energy_and_motion": "O 67%, Al 20%"}, {"frequency_cm-1": 668, "symmetry": "B", "area_percent_of_strongest": 2, "kinetic_energy_and_motion": "Al 53%, O 36%"}, {"frequency_cm-1": 671, "symmetry": "A", "area_percent_of_strongest": 5, "kinetic_energy_and_motion": "Al 54%, O 38%"}, {"frequency_cm-1": 683, "symmetry": "B", "area_percent_of_strongest": "<1", "kinetic_energy_and_motion": "O 48%, Al 38%"}, {"frequency_cm-1": 786, "symmetry": "A", "area_percent_of_strongest": 4, "kinetic_energy_and_motion": "O 70%, Al 30%"}, {"frequency_cm-1": 791, "symmetry": "B", "area_percent_of_strongest": 3, "kinetic_energy_and_motion": "O 73%, Al 25%"}, {"frequency_cm-1": 793, "symmetry": "A", "area_percent_of_strongest": 13, "kinetic_energy_and_motion": "O 69%, Al 31%"}, {"frequency_cm-1": 804, "symmetry": "B", "area_percent_of_strongest": 2, "kinetic_energy_and_motion": "O 59%, Al 41%"}, {"frequency_cm-1": 828, "symmetry": "A", "area_percent_of_strongest": 10, "kinetic_energy_and_motion": "O 66%, Al 32%"}, {"frequency_cm-1": 831, "symmetry": "B", "area_percent_of_strongest": 2, "kinetic_energy_and_motion": "O 68%, Al 29%"}, {"frequency_cm-1": 868, "symmetry": "A", "area_percent_of_strongest": 4, "kinetic_energy_and_motion": "O 66%, Si 33%; stretches Si–O"}, {"frequency_cm-1": 893, "symmetry": "B", "area_percent_of_strongest": 4, "kinetic_energy_and_motion": "O 81%; stretches Si–O"}, {"frequency_cm-1": 899, "symmetry": "A", "area_percent_of_strongest": 16, "kinetic_energy_and_motion": "O 83%; stretches Si–O"}, {"frequency_cm-1": 935, "symmetry": "B", "area_percent_of_strongest": 3, "kinetic_energy_and_motion": "O 67%, Si 30%; stretches Si–O"}, {"frequency_cm-1": 959, "symmetry": "B", "area_percent_of_strongest": 6, "kinetic_energy_and_motion": "O 67%, Si 31%; stretches Si–O"}, {"frequency_cm-1": 961, "symmetry": "A", "area_percent_of_strongest": 22, "kinetic_energy_and_motion": "O 68%, Si 29%; stretches Si–O"}, {"frequency_cm-1": 1002, "symmetry": "A", "area_percent_of_strongest": 2, "kinetic_energy_and_motion": "O 65%, Si 33%; stretches Si–O"}, {"frequency_cm-1": 1004, "symmetry": "B", "area_percent_of_strongest": "<1", "kinetic_energy_and_motion": "O 64%, Si 34%; stretches Si–O"}], "optical_modes_by_where_symmetry_allows_them": {"Raman and infrared": "35A + 34B"}, "mean_electronic_permittivity": 2.79}, "ground_state": {"method": "r²SCAN", "program": "dft", "energy_above_hull_meV_per_atom": 0, "magnetic_order": "none"}, "notes_on_the_results": {"notes": ["In the vibration at 590 cm⁻¹, with the largest move of an atom taken as 0.1 Å, the first-order changes of length include −0.01 to +0.11 Å for Al–O (1.71 to 1.79 Å long, and changing most at 1.78) and −0.06 to 0.00 Å for Sr–O (2.46 to 2.91 Å long, and changing most at 2.56).", "For the three strongest lines, the sites with at least 15% of the kinetic energy are: O3 (33%), Al1 (21%) and O4 (20%) in the A line at 590 cm⁻¹; O6 (24%) and O5 (16%) in the A line at 641 cm⁻¹; O1 (25%) and O5 (24%) in the A line at 306 cm⁻¹. An element's sites are numbered in the structure's order.", "Polar modes are given at their transverse frequencies, with only the Raman area that is scattered within about 15 cm⁻¹ of those. Their longitudinal and oblique waves scatter at other frequencies, up to 1050 cm⁻¹, and are left out of the lines, the total and the shares."]}, "run_times": {"this_property": ["r²SCAN DFPT Γ-point phonons, permittivity and Born charges with their ground state (24 atoms, 24 k-points, further k-points of its own for the field's response): 76 s on 16 vCPUs (AMD EPYC).", "r²SCAN DFPT Raman tensors and χ⁽²⁾ with their ground state (24 atoms, 12 k-points, 36-point k-mesh for the density and further k-points of its own for the field's response): 83 s on 16 vCPUs (AMD EPYC).", "Together these used 42 vCPU-minutes."]}}